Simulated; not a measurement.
{"formula": "CaRh2GeSi", "space_group": "P4/nmm", "property": "plasma frequency and Fermi velocity", "method": {"name": "r²SCAN", "program": "The DFT code and BoltzTraP2 26.3.1", "known_error": "In our tests on 28 metals, its plasma frequencies missed the measured ones by 13% in the median and were mostly too high, most of all in the magnets Fe and FeSn, at 1.7 and 2.6 times the measured."}, "notes": ["BoltzTraP2 interpolated the bands from 312 irreducible k-points. The sums over the Fermi surface are at 300 K, without spin–orbit coupling. The plasma frequency is Drude's, unscreened. All electrons are taken to have one mean free path λ, which isn't calculated. Correlations that make electrons heavier are left out."], "values": {"plasma_frequency_eV": 3.93, "rms_fermi_velocity_1e5_m_per_s": 5.08, "resistivity_times_mean_free_path_1e-16_ohm_m2": 17.5, "lowest_plasma_frequency_eV": 2.35, "highest_plasma_frequency_eV": 4.51, "resistivity_times_mean_free_path_along_best_axis_1e-16_ohm_m2": 13.3, "resistivity_times_mean_free_path_along_worst_axis_1e-16_ohm_m2": 47.0}, "structure": {"origin_choice": 2, "cell": {"a": 4.183, "c": 9.791}, "sites": [["Ca", "2c", 0.25, 0.25, 0.2499], ["Rh", "2a", 0.75, 0.25, 0], ["Rh", "2c", 0.25, 0.25, 0.6374], ["Ge", "2b", 0.75, 0.25, 0.5], ["Si", "2c", 0.25, 0.25, 0.8786]], "relaxed_in": "r²SCAN", "starting_structure": "a calculated one from the Open Quantum Materials Database"}, "ground_state": {"method": "r²SCAN", "program": "dft", "energy_above_hull_meV_per_atom": 73, "magnetic_order": "none"}, "notes_on_the_results": {"notes": ["The plasma frequency is 4.51 eV in the ab plane and 2.35 along c, with a root mean square of 3.93. On their own k-mesh, these sums have 0.39 states per eV and atom at the Fermi level.", "The resistivity times λ is 13.3 × 10⁻¹⁶ Ω m² in the ab plane and 47.0 along c, with a harmonic mean of 17.5.", "The remaining notes are on the crystal's structure and ground state.", "The crystal lies 73 meV per atom above another structure of this formula, one from OQMD in space group I4mm."]}, "run_times": {"this_property": ["r²SCAN single point with band energies (10 atoms, 256 k-points, bands at 56 k-points): 24 s on 4 vCPUs (Intel Xeon).", "r²SCAN single point with band energies, 4 runs (10 atoms, 256 k-points): from 11 s (bands at 126 k-points) to 23 s (bands at 320 k-points) on 16 vCPUs (Intel Xeon), summing to 59 s.", "BoltzTraP2, band interpolation and Boltzmann transport, 3 runs (10 atoms): from 5 s (7 bands, 56 irreducible k-points) to 9 s (9 bands, 312 irreducible k-points) on 4 vCPUs (AMD EPYC), summing to 20 s.", "Together these used 19 vCPU-minutes."]}}